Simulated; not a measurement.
{"formula": "ZnIn2S4", "space_group": "Fd-3m", "property": "elastic stiffness", "method": {"name": "r²SCAN, from the stresses under strains of about 1% with the atoms relaxed, at 0 K", "program": "dft", "known_error": "In our tests of r²SCAN on semiconductors and insulators without moments, the bulk modulus was typically 6% from the measured one (167 crystals), and the shear modulus 4%, mostly too high (57)."}, "notes": ["The constants are the independent ones, in Voigt's notation.", "The first three moduli are a polycrystal's, as Hill's means of Reuss's and Voigt's bounds, and they give the sound speeds and the Debye temperature. The hydrostatic bulk modulus is a single crystal's, in the limit of zero pressure. The minimum conductivity is Cahill's estimate of what vibrations alone would carry in the same solid fully disordered, at high temperature, and isn't the crystal's.", "An elastically stable crystal can still have unstable vibrations.", "The remaining notes are on the crystal's structure and ground state.", "The gap in r²SCAN is typically 20 to 30% too narrow, by our tests."], "structure": {"origin_choice": 2, "cell": {"a": 10.641}, "sites": [["Zn", "8a", 0.125, 0.125, 0.125], ["In", "16d", 0.5, 0.5, 0.5], ["S", "32e", 0.2541, 0.2541, 0.2541]], "relaxed_in": "r²SCAN", "starting_structure": "a calculated one from the Materials Project"}, "values": {"bulk_modulus_GPa": 78.4, "shear_modulus_GPa": 32.9, "young_modulus_GPa": 86.6, "poisson_ratio": 0.32, "elastically_stable": true, "elastic_constants_GPa": {"C11": 105, "C12": 65.2, "C44": 46.2}, "density_g_per_cm3": 4.67, "hydrostatic_bulk_modulus_GPa": 78.4, "bulk_modulus_bounds_GPa": [78.4, 78.4], "shear_modulus_bounds_GPa": [30.2, 35.7], "universal_anisotropy_index": 0.91, "bulk_over_shear_modulus": 2.38, "young_moduli_along_x_y_z_GPa": [54.9, 54.9, 54.9], "linear_compressibilities_along_x_y_z_per_TPa": [4.25, 4.25, 4.25], "longitudinal_sound_speed_km_per_s": 5.12, "transverse_sound_speed_km_per_s": 2.66, "mean_sound_speed_km_per_s": 2.97, "debye_temperature_K": 318, "minimum_lattice_thermal_conductivity_W_per_m_K": 0.75}, "measured": ["Measured: density 4.74 g/cm³ (spinel, prepared at 40 kbar and 670 K, quenched)."], "ground_state": {"method": "r²SCAN", "program": "dft", "energy_above_hull_meV_per_atom": 0, "magnetic_order": "none"}, "run_times": {"this_property": ["r²SCAN relaxation in a fixed cell for the elastic constants, 2 runs (14 atoms, 4×4×4 k-mesh): 30 s (4 steps) and 31 s (5 steps) on 16 vCPUs (AMD EPYC)."]}}